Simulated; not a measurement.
{"film": "amorphous In–Ga–Zn oxide (In:Ga:Zn = 10:1:1)", "defect": "an oxygen vacancy", "method": "Plane-wave PAW DFT in VASP 6.6.1, with the potentials In_d, Ga_d_GW, Zn, O and H, at 450 eV, in a periodic amorphous cell of about 72 metal atoms, made self-consistent at the one k-point (¼, ¼, ¼). Each run begins with a rough one in PBEsol, which in a charged cell gives a BRMIX warning, as it starts from neutral atoms. Every run is a single point at a structure that r²SCAN relaxed in our DFT code, in a cell that a learned potential had quenched. A defect's structure is a minimum from a search about one site. It needn't be the lowest there, nor its charge the stable one. The cell has one defect for about 100 O, and a uniform background cancels any charge. Its O are matched to the perfect film's by the least movement, which also names any vacant site, and a distance from the defect is from the nearest of that site and its H. The O K edge is the absorption of X-rays by one O's 1s electron, in the dipole approximation, as the mean of three polarisations. The cell is made self-consistent, without spin, with a whole 1s electron or half of one taken from that O and from the cell, in the meta-GGA r²SCAN or LAK. With that density held, the empty levels are found at four special k-points. A line's energy is its level, plus the cost in total energy of the whole hole in the same functional, plus one constant for each method, which puts crystalline ZnO's highest peak at 537.6 eV, the median of seven published spectra, which span 1.1 eV. Lines are Gaussians, 1 eV wide at half height, and there are no vibrations or excitations of a second electron. Everything is for 528 to 548 eV. The edge is where the cross-section first reaches 0.25 Mb, the mean energy is weighted by it, and a peak is a maximum that stands out by 3% of the highest. An initial-state shift is the depth of r²SCAN's 1s level with no hole, less the mean in the perfect cell. For that, the levels of the half of the atoms that lie furthest from the defect are aligned with the perfect cell's. The O is the hydroxyl's, or at a vacancy the one within 4 Å whose level the vacancy changes most, up or down. It's compared with the O at the same site of the perfect film. A film's spectrum would be the mean over all its O. The initial-state shifts aren't corrected for the charged defect's periodic images or background. In, Ga and Zn count as bonded to O within 2.65, 2.35 and 2.5 Å, and to H within 2.45, 2.2 and 2.25, and H to O within 1.3.", "film's_making": "The film is modelled by 7 cubic, periodic and stoichiometric cells of 177 atoms, with no surface and no hydrogen of their own. A learned potential cooled each from a melt, at 30 K/ps from 1,900 to 700 K, at no pressure. Most compositions were cooled more slowly, but those like this one then tend to crystallise. 1 more of this film's cells was dropped for beginning to crystallise. r²SCAN relaxed the cells to zero pressure, though a cube keeps a shear stress of about 1 GPa, and aged them: it put a vacancy (neutral, and +2) or a proton at each O, or a hydride beside each metal atom, relaxed, undid that and relaxed again, and kept any form that was over 0.04 eV lower with no O–O or metal–metal bond. A wider search can still find lower ones. A sputtered or ALD film isn't made so, and its structure may differ.", "known_errors": "At three sites in r²SCAN with a whole hole, a 3×3×3 mesh in place of the four k-points changed the cross-section by 1% on average, and moved the edge and peaks by at most 0.1 eV, though a faint peak can come or go. No larger cell was tried, and no second code has repeated a spectrum.", "lab_check": "Six measured peaks of crystalline β-Ga₂O₃, In₂O₃ and Mg(OH)₂ were compared with our nearest ones. On the scale that we had fixed beforehand, from the highest peaks of ZnO and MgO, r²SCAN's with a whole hole were 1.0 eV off on average, or 30% of the peaks' spacing, which misses our bar of 15%. That matched different peaks of MgO, so after seeing the spectra we set the scale here on ZnO alone. On it the miss is 0.5 eV (15%) with a whole hole in either functional, which is no fresh test. Half a hole does as well on the oxides, but gives no separate first peak in the hydroxide. The heights weren't checked, and we found no measured spectrum of a film like these or of a defect.", "series": "O K edges: oxygen vacancies in amorphous In–Ga–Zn oxide (In:Ga:Zn = 10:1:1)", "cell": {"name": "cell 2, site 77", "atoms_with_no_defect": "In60 Ga6 Zn6 O105", "side_Å": 13.31, "film's_density_g/cm³": 6.57}, "charge": "+2", "metals_about_the_vacant_site_in_the_perfect_film": "In2GaZn", "atoms_within_4_Å_of_the_defect_or_described_below,_by_their_numbers_in_this_cell,_xyz_in_Å": "the vacant site: 0.00 0.00 0.00; O 74: -1.53 0.27 1.06; Zn 69: -0.20 -1.08 1.60; In 6: 0.94 0.35 -2.08; O 168: 1.85 -1.25 0.92; In 12: -0.95 2.22 0.57; Ga 64: 2.23 0.59 1.01; O 82: 0.94 1.91 1.40; O 106: 0.14 2.27 -1.59; O 112: 2.45 1.11 -0.76; O 91: -0.71 -2.89 0.93; O 109: -2.46 -1.69 -1.10; O 156: 1.89 -1.50 -2.19; O 97: -0.89 0.37 -3.19; O 80: 0.75 -0.83 3.34; Ga 65: -1.57 -3.19 -0.69; In 59: -3.64 -0.33 0.09; In 53: 3.21 -2.22 -0.69; In 47: 1.93 3.28 -1.14", "O": "atom 168", "is": "the most changed O within 4 Å", "neighbours_(and_how_many_O_each_metal_has)": "Ga at 1.89 Å (4 O), Zn at 2.17 Å (4 O), In at 2.18 Å (5 O), In at 2.32 Å (5 O)", "from_the_defect_Å": 2.42, "in_the_perfect_film": "Ga at 1.92 Å (5 O), In at 2.05 Å (5 O), In at 2.13 Å (5 O)", "moved_from_there_Å": 0.37, "initial-state_shift_in_r²SCAN_eV": 0.68, "of_which_the_change_from_the_perfect_film_eV": 0.58, "absorption_in_the_perfect_film": {"cross-section_in_Mb_at_every_0.5_eV_from_528_eV": {"r²SCAN, whole hole": "0.00 0.00 0.00 0.00 0.01 0.03 0.10 0.24 0.40 0.59 0.74 0.86 0.98 0.91 0.77 0.68 0.65 0.69 0.75 0.66 0.54 0.51 0.53 0.56 0.58 0.61 0.57 0.52 0.50 0.49 0.44 0.34 0.28 0.28 0.31 0.39 0.45 0.43 0.40 0.39 0.40", "r²SCAN, half a hole": "0.00 0.00 0.00 0.01 0.02 0.06 0.14 0.25 0.39 0.56 0.73 0.91 1.00 0.93 0.88 0.84 0.78 0.82 0.84 0.77 0.71 0.68 0.67 0.68 0.73 0.72 0.69 0.67 0.66 0.61 0.48 0.37 0.33 0.34 0.42 0.49 0.49 0.46 0.46 0.47 0.47", "LAK, whole hole": "0.00 0.00 0.00 0.00 0.01 0.04 0.12 0.25 0.40 0.58 0.73 0.85 0.96 0.87 0.74 0.66 0.64 0.68 0.72 0.62 0.51 0.50 0.51 0.54 0.56 0.57 0.54 0.50 0.49 0.48 0.44 0.35 0.29 0.28 0.31 0.37 0.42 0.41 0.39 0.38 0.39"}, "peaks_in_eV_(and_Mb)": {"r²SCAN, whole hole": "534.1 (0.98), 537.0 (0.75), 540.5 (0.61), 546.0 (0.45)", "r²SCAN, half a hole": "534.0 (1.00), 536.8 (0.85), 540.2 (0.73), 545.6 (0.50)", "LAK, whole hole": "534.0 (0.96), 536.9 (0.72), 540.5 (0.57), 546.1 (0.42)"}, "edge_eV": {"r²SCAN, whole hole": 531.54, "r²SCAN, half a hole": 531.5, "LAK, whole hole": 531.48}, "mean_energy_eV": {"r²SCAN, whole hole": 538.61, "r²SCAN, half a hole": 538.79, "LAK, whole hole": 538.57}}, "absorption_with_the_defect": {"cross-section_in_Mb_at_every_0.5_eV_from_528_eV": {"r²SCAN, whole hole": "0.00 0.00 0.00 0.00 0.00 0.01 0.06 0.21 0.46 0.67 0.80 0.93 1.04 0.95 0.75 0.59 0.58 0.73 0.91 0.94 0.78 0.55 0.46 0.50 0.54 0.54 0.50 0.47 0.47 0.46 0.44 0.42 0.38 0.35 0.31 0.27 0.28 0.30 0.28 0.29 0.32", "r²SCAN, half a hole": "0.00 0.00 0.00 0.00 0.01 0.03 0.11 0.26 0.46 0.66 0.77 0.89 1.08 1.10 0.88 0.66 0.65 0.84 1.06 1.14 0.97 0.71 0.62 0.65 0.70 0.67 0.62 0.61 0.60 0.58 0.52 0.47 0.46 0.43 0.35 0.33 0.34 0.31 0.31 0.33 0.39", "LAK, whole hole": "0.00 0.00 0.00 0.00 0.00 0.01 0.07 0.26 0.51 0.65 0.76 0.90 1.00 0.87 0.69 0.58 0.59 0.72 0.88 0.91 0.74 0.52 0.44 0.49 0.52 0.51 0.48 0.45 0.45 0.45 0.43 0.41 0.38 0.34 0.30 0.26 0.27 0.29 0.28 0.28 0.31"}, "peaks_in_eV_(and_Mb)": {"r²SCAN, whole hole": "534.0 (1.04), 537.3 (0.95), 540.2 (0.54)", "r²SCAN, half a hole": "534.3 (1.12), 537.4 (1.14), 540.1 (0.70)", "LAK, whole hole": "534.0 (1.00), 537.3 (0.92), 540.1 (0.52)"}, "edge_eV": {"r²SCAN, whole hole": 531.59, "r²SCAN, half a hole": 531.47, "LAK, whole hole": 531.48}, "mean_energy_eV": {"r²SCAN, whole hole": 538.26, "r²SCAN, half a hole": 538.44, "LAK, whole hole": 538.23}}, "change_from_the_perfect_film_eV": {"edge": {"r²SCAN, whole hole": 0.05, "r²SCAN, half a hole": -0.03, "LAK, whole hole": 0.0}, "mean energy": {"r²SCAN, whole hole": -0.35, "r²SCAN, half a hole": -0.35, "LAK, whole hole": -0.34}}, "run_times": ["r²SCAN ground state, with core levels and field gradients, in VASP, 2 runs (176 to 177 atoms): 630 to 656 s each on 16 vCPUs (Intel Xeon).", "r²SCAN single point with a core hole, and its absorption at that density, in VASP, 2 runs (176 to 177 atoms): 2,385 to 2,407 s each on 16 vCPUs (Intel Xeon).", "r²SCAN single point with half a core hole, and its absorption at that density, in VASP, 2 runs (176 to 177 atoms): 2,314 to 3,325 s each on 16 vCPUs (AMD EPYC).", "LAK single point with a core hole, and its absorption at that density, in VASP, 2 runs (176 to 177 atoms): 2,390 to 3,539 s each on 16 vCPUs (AMD EPYC, Intel Xeon).", "LAK ground state, with core levels and field gradients, in VASP, 2 runs (176 to 177 atoms): 697 to 1,060 s each on 16 vCPUs (Intel Xeon)."]}